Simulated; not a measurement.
{"series": "O at the N vacancy of amorphous Si₃N₄ in a stack of SiO₂ on Si₃N₄, by its depth at interface 1, Si₃N₄ under SiO₂", "what_changes": "its depth, and with it the local bonds and strain, which differ from site to site", "about": "These values are gathered from the members' own records, and the series may have further members that aren't given here. A pair of members is compared in the methods that have both. The methods disagree on it if two put it in opposite orders, each by more than any stated margin, and it's otherwise too close to tell if one is within that margin. Signs are counted likewise. A percentage is null where the mean size is within the margin. Agreement between methods doesn't show that they're right.", "quantities": [{"quantity": "the binding energy against the free atoms or radicals, in eV, with the Fermi level at mid-gap in amorphous Si₃N₄", "methods_and_checks": ["Plane-wave PAW DFT, with waves that fade out about a cutoff of 510 eV and end at 561, the one k-point (¼, ¼, ¼) and 0.01 eV of Gaussian smearing. The meta-GGA r²SCAN and the screened hybrid HSE06 each relaxed all the atoms, at a fixed lattice. The learned potential PET-MAD proposed the forms. Each defect is in its lowest held charge, and a group such as OH is whole unless a note says otherwise. A layer's band edges are calculated apart, in the same functional on a k-mesh, and lined up by the potential at its inner atoms. They are the bulk material's, and lack a thin layer's confinement, though a monolayer's are those of the lone sheet. A crystal's have r²SCAN's shift from spin–orbit coupling, which nothing else has, and a glass's lie in the tails of its bands. Against 10 measured activation energies of H₂'s reaction with dangling bonds and of the H's loss, with zero-point terms, HSE06 was 0.35 eV off on average (16% of their size). That missed our marks, but beat predicting no change between like cases. The others' mean misses were: HISS 0.36 eV (17%), r²SCAN 0.39 eV (18%). At the Si and Ge of a channel, its barriers counted from H₂ in the gas were on average 0.33 eV too low (21%), and its energies to free an H atom 0.48 eV too high (18%). Some of the measured barriers count from H₂ dissolved in the oxide, which could move that first error by 0.1 eV (6%) either way. Those are all in Si, SiGe, SiC or SiO₂, and no other material's, passivant's or step's energy was checked. r²SCAN's anharmonic X–H stretches were on average 2.6% from 12 measured ones, some of them on free surfaces. That failed our check, as it did no better between like cases than predicting no change. Against 10 measured levels of dangling bonds at Si and SiC under SiO₂, HSE06 was 0.58 eV off on average (28% of the gap). That failed our check, as it did no better between like cases than predicting no change. On Si its +1/0 levels were on average 0.31 eV too low (28%), and its 0/−1 levels 0.13 eV too high (12%). On SiC those of a C adatom over a second-layer C, which may not be the measured centre, were 2.01 eV too high (62%). Against 46 measured levels of main-group defects in bulk crystals, placed in the middle of such stacks' channels, HSE06 gave a value for 43, and was 0.13 eV off on average (7% of the gap). That missed our marks, but beat predicting no change between like cases. Against 24 measured levels of transition metals placed likewise, HSE06 was 0.18 eV off on average (13% of the gap). That passed our check. Against 9 measured levels in insulators, which are less surely assigned, HSE06 gave a value for 7, and was 0.54 eV off on average (8% of the insulator's calculated gap), mostly too low. That missed our marks, but beat predicting no change between like cases. Against 36 measured valence offsets at insulators, HSE06 was 0.73 eV off on average (36% of their size), mostly too low. That missed our marks, but beat predicting no change between like cases. HSE06's isotropic hyperfine couplings were a median of 22% from 9 measured ones. That missed our marks, but beat predicting no change between like cases. For SiO₂ on Si₃N₄, the HSE06 barrier for holes from amorphous Si₃N₄ into amorphous SiO₂, as a mean over its interfaces, is 0.28 eV (11%) under one laboratory's measurement. At the nitride's K centre (a dangling bond on Si with three N behind it), HSE06 had the neutral's spin on that Si, as measured, at 6 of 6 sites, and the measured negative U at 2 of 6 sites (with no value at 1). The mean of its two levels was 1.22 eV too low (27% of the gap). This is no independent check. "], "members": [{"member": "at a depth of -1.1 Å (N34, which was bonded to three Si)", "note": "At mid-gap HSE06 has the charge 0 when bare, and +1 with the passivant. Bare: In HSE06's charge +1, 0 and −1 a neighbouring O has moved into the vacant site and left its own, which makes another defect. Bare: In HSE06's charge +1, 0 and −1 the defect's rebonding has left Si188 short of a bond, about 6 Å away and 2.1 Å into the amorphous Si₃N₄ from interface 1, Si₃N₄ under SiO₂. In charge 0 an unpaired electron is centred there. A carrier on such an atom counts as staying at the defect, but the place given and the model of the images don't follow it there. ", "HSE06": 6.54, "HISS": 6.77, "r²SCAN": 6.63}, {"member": "at a depth of 0.7 Å (N32, which was bonded to three Si)", "note": "At mid-gap HSE06 has the charge +1 when bare, and +1 with the passivant. Bare: In HSE06's charge +1 a neighbouring O has moved into the vacant site and left its own, which makes another defect. So a level between such a charge and another joins two different defects. ", "HSE06": 7.78, "HISS": 7.99, "r²SCAN": 8.12}, {"member": "at a depth of 1.8 Å (N67, which was bonded to three Si)", "note": "At mid-gap HSE06 has the charge +1 when bare, and +1 with the passivant. Bare: In HSE06's charge +1 and 0 a neighbouring O has moved into the vacant site and left its own, which makes another defect. So a level between such a charge and another joins two different defects.", "HSE06": 7.66, "HISS": 7.88, "r²SCAN": 7.92}], "agreement": {"margin": 0.05, "all methods": {"on_each_member's_sign": {"agree": 3, "disagree": 0}, "on_each_pair's_order": {"agree": 3, "disagree": 0}}, "HISS against HSE06": {"on_each_member's_sign": {"agree": 3, "disagree": 0}, "on_each_pair's_order": {"agree": 3, "disagree": 0}, "mean_difference": 0.22, "mean_absolute_difference_as_percent_of_the_mean_size": 3.0, "mean_absolute_difference_in_changes_between_members_as_percent_of_their_mean_size": 1.6}, "r²SCAN against HSE06": {"on_each_member's_sign": {"agree": 3, "disagree": 0}, "on_each_pair's_order": {"agree": 3, "disagree": 0}, "mean_difference": 0.23, "mean_absolute_difference_as_percent_of_the_mean_size": 3.1, "mean_absolute_difference_in_changes_between_members_as_percent_of_their_mean_size": 20.2}}}, {"quantity": "the energy that passivation takes up, in eV, with atoms exchanged with their elements and the Fermi level at mid-gap in amorphous Si₃N₄", "methods_and_checks": ["Plane-wave PAW DFT, with waves that fade out about a cutoff of 510 eV and end at 561, the one k-point (¼, ¼, ¼) and 0.01 eV of Gaussian smearing. The meta-GGA r²SCAN and the screened hybrid HSE06 each relaxed all the atoms, at a fixed lattice. The learned potential PET-MAD proposed the forms. Each defect is in its lowest held charge, and a group such as OH is whole unless a note says otherwise. A layer's band edges are calculated apart, in the same functional on a k-mesh, and lined up by the potential at its inner atoms. They are the bulk material's, and lack a thin layer's confinement, though a monolayer's are those of the lone sheet. A crystal's have r²SCAN's shift from spin–orbit coupling, which nothing else has, and a glass's lie in the tails of its bands. Against 10 measured activation energies of H₂'s reaction with dangling bonds and of the H's loss, with zero-point terms, HSE06 was 0.35 eV off on average (16% of their size). That missed our marks, but beat predicting no change between like cases. The others' mean misses were: HISS 0.36 eV (17%), r²SCAN 0.39 eV (18%). At the Si and Ge of a channel, its barriers counted from H₂ in the gas were on average 0.33 eV too low (21%), and its energies to free an H atom 0.48 eV too high (18%). Some of the measured barriers count from H₂ dissolved in the oxide, which could move that first error by 0.1 eV (6%) either way. Those are all in Si, SiGe, SiC or SiO₂, and no other material's, passivant's or step's energy was checked. r²SCAN's anharmonic X–H stretches were on average 2.6% from 12 measured ones, some of them on free surfaces. That failed our check, as it did no better between like cases than predicting no change. Against 10 measured levels of dangling bonds at Si and SiC under SiO₂, HSE06 was 0.58 eV off on average (28% of the gap). That failed our check, as it did no better between like cases than predicting no change. On Si its +1/0 levels were on average 0.31 eV too low (28%), and its 0/−1 levels 0.13 eV too high (12%). On SiC those of a C adatom over a second-layer C, which may not be the measured centre, were 2.01 eV too high (62%). Against 46 measured levels of main-group defects in bulk crystals, placed in the middle of such stacks' channels, HSE06 gave a value for 43, and was 0.13 eV off on average (7% of the gap). That missed our marks, but beat predicting no change between like cases. Against 24 measured levels of transition metals placed likewise, HSE06 was 0.18 eV off on average (13% of the gap). That passed our check. Against 9 measured levels in insulators, which are less surely assigned, HSE06 gave a value for 7, and was 0.54 eV off on average (8% of the insulator's calculated gap), mostly too low. That missed our marks, but beat predicting no change between like cases. Against 36 measured valence offsets at insulators, HSE06 was 0.73 eV off on average (36% of their size), mostly too low. That missed our marks, but beat predicting no change between like cases. HSE06's isotropic hyperfine couplings were a median of 22% from 9 measured ones. That missed our marks, but beat predicting no change between like cases. For SiO₂ on Si₃N₄, the HSE06 barrier for holes from amorphous Si₃N₄ into amorphous SiO₂, as a mean over its interfaces, is 0.28 eV (11%) under one laboratory's measurement. At the nitride's K centre (a dangling bond on Si with three N behind it), HSE06 had the neutral's spin on that Si, as measured, at 6 of 6 sites, and the measured negative U at 2 of 6 sites (with no value at 1). The mean of its two levels was 1.22 eV too low (27% of the gap). This is no independent check. "], "members": [{"member": "at a depth of -1.1 Å (N34, which was bonded to three Si)", "note": "At mid-gap HSE06 has the charge 0 when bare, and +1 with the passivant. Bare: In HSE06's charge +1, 0 and −1 a neighbouring O has moved into the vacant site and left its own, which makes another defect. Bare: In HSE06's charge +1, 0 and −1 the defect's rebonding has left Si188 short of a bond, about 6 Å away and 2.1 Å into the amorphous Si₃N₄ from interface 1, Si₃N₄ under SiO₂. In charge 0 an unpaired electron is centred there. A carrier on such an atom counts as staying at the defect, but the place given and the model of the images don't follow it there. ", "HSE06": -3.83, "HISS": -4.23, "r²SCAN": -3.8}, {"member": "at a depth of 0.7 Å (N32, which was bonded to three Si)", "note": "At mid-gap HSE06 has the charge +1 when bare, and +1 with the passivant. Bare: In HSE06's charge +1 a neighbouring O has moved into the vacant site and left its own, which makes another defect. So a level between such a charge and another joins two different defects. ", "HSE06": -5.07, "HISS": -5.46, "r²SCAN": -5.29}, {"member": "at a depth of 1.8 Å (N67, which was bonded to three Si)", "note": "At mid-gap HSE06 has the charge +1 when bare, and +1 with the passivant. Bare: In HSE06's charge +1 and 0 a neighbouring O has moved into the vacant site and left its own, which makes another defect. So a level between such a charge and another joins two different defects.", "HSE06": -4.95, "HISS": -5.35, "r²SCAN": -5.1}], "agreement": {"margin": 0.05, "all methods": {"on_each_member's_sign": {"agree": 3, "disagree": 0}, "on_each_pair's_order": {"agree": 3, "disagree": 0}}, "HISS against HSE06": {"on_each_member's_sign": {"agree": 3, "disagree": 0}, "on_each_pair's_order": {"agree": 3, "disagree": 0}, "mean_difference": -0.397, "mean_absolute_difference_as_percent_of_the_mean_size": 8.6, "mean_absolute_difference_in_changes_between_members_as_percent_of_their_mean_size": 0.8}, "r²SCAN against HSE06": {"on_each_member's_sign": {"agree": 3, "disagree": 0}, "on_each_pair's_order": {"agree": 3, "disagree": 0}, "mean_difference": -0.113, "mean_absolute_difference_as_percent_of_the_mean_size": 2.9, "mean_absolute_difference_in_changes_between_members_as_percent_of_their_mean_size": 20.2}}}, {"quantity": "the level +1/0 with the passivant, in eV over the valence edge of amorphous Si₃N₄", "methods_and_checks": ["Plane-wave PAW DFT, with waves that fade out about a cutoff of 510 eV and end at 561, the one k-point (¼, ¼, ¼) and 0.01 eV of Gaussian smearing. The meta-GGA r²SCAN and the screened hybrid HSE06 each relaxed all the atoms, at a fixed lattice. The learned potential PET-MAD proposed the forms. Each defect is in its lowest held charge, and a group such as OH is whole unless a note says otherwise. A layer's band edges are calculated apart, in the same functional on a k-mesh, and lined up by the potential at its inner atoms. They are the bulk material's, and lack a thin layer's confinement, though a monolayer's are those of the lone sheet. A crystal's have r²SCAN's shift from spin–orbit coupling, which nothing else has, and a glass's lie in the tails of its bands. Against 10 measured activation energies of H₂'s reaction with dangling bonds and of the H's loss, with zero-point terms, HSE06 was 0.35 eV off on average (16% of their size). That missed our marks, but beat predicting no change between like cases. The others' mean misses were: HISS 0.36 eV (17%), r²SCAN 0.39 eV (18%). At the Si and Ge of a channel, its barriers counted from H₂ in the gas were on average 0.33 eV too low (21%), and its energies to free an H atom 0.48 eV too high (18%). Some of the measured barriers count from H₂ dissolved in the oxide, which could move that first error by 0.1 eV (6%) either way. Those are all in Si, SiGe, SiC or SiO₂, and no other material's, passivant's or step's energy was checked. r²SCAN's anharmonic X–H stretches were on average 2.6% from 12 measured ones, some of them on free surfaces. That failed our check, as it did no better between like cases than predicting no change. Against 10 measured levels of dangling bonds at Si and SiC under SiO₂, HSE06 was 0.58 eV off on average (28% of the gap). That failed our check, as it did no better between like cases than predicting no change. On Si its +1/0 levels were on average 0.31 eV too low (28%), and its 0/−1 levels 0.13 eV too high (12%). On SiC those of a C adatom over a second-layer C, which may not be the measured centre, were 2.01 eV too high (62%). Against 46 measured levels of main-group defects in bulk crystals, placed in the middle of such stacks' channels, HSE06 gave a value for 43, and was 0.13 eV off on average (7% of the gap). That missed our marks, but beat predicting no change between like cases. Against 24 measured levels of transition metals placed likewise, HSE06 was 0.18 eV off on average (13% of the gap). That passed our check. Against 9 measured levels in insulators, which are less surely assigned, HSE06 gave a value for 7, and was 0.54 eV off on average (8% of the insulator's calculated gap), mostly too low. That missed our marks, but beat predicting no change between like cases. Against 36 measured valence offsets at insulators, HSE06 was 0.73 eV off on average (36% of their size), mostly too low. That missed our marks, but beat predicting no change between like cases. HSE06's isotropic hyperfine couplings were a median of 22% from 9 measured ones. That missed our marks, but beat predicting no change between like cases. For SiO₂ on Si₃N₄, the HSE06 barrier for holes from amorphous Si₃N₄ into amorphous SiO₂, as a mean over its interfaces, is 0.28 eV (11%) under one laboratory's measurement. At the nitride's K centre (a dangling bond on Si with three N behind it), HSE06 had the neutral's spin on that Si, as measured, at 6 of 6 sites, and the measured negative U at 2 of 6 sites (with no value at 1). The mean of its two levels was 1.22 eV too low (27% of the gap). This is no independent check. "], "members": [{"member": "at a depth of -1.1 Å (N34, which was bonded to three Si)", "note": "Bare: In HSE06's charge +1, 0 and −1 a neighbouring O has moved into the vacant site and left its own, which makes another defect. Bare: In HSE06's charge +1, 0 and −1 the defect's rebonding has left Si188 short of a bond, about 6 Å away and 2.1 Å into the amorphous Si₃N₄ from interface 1, Si₃N₄ under SiO₂. In charge 0 an unpaired electron is centred there. A carrier on such an atom counts as staying at the defect, but the place given and the model of the images don't follow it there. ", "HSE06": 2.44, "HISS": 2.93, "TASK": 2.06, "r²SCAN": 1.69}, {"member": "at a depth of 0.7 Å (N32, which was bonded to three Si)", "note": "In HSE06 these two charges are never the lowest together. Bare: In HSE06's charge +1 a neighbouring O has moved into the vacant site and left its own, which makes another defect. So a level between such a charge and another joins two different defects. ", "HSE06": 3.44, "HISS": 4.0, "TASK": 2.79, "r²SCAN": 2.64}, {"member": "at a depth of 1.8 Å (N67, which was bonded to three Si)", "note": "In HSE06 these two charges are never the lowest together. Bare: In HSE06's charge +1 and 0 a neighbouring O has moved into the vacant site and left its own, which makes another defect. So a level between such a charge and another joins two different defects.", "HSE06": 2.58, "HISS": 3.14, "TASK": 2.09, "r²SCAN": 1.83}], "agreement": {"margin": 0.05, "HISS against HSE06": {"on_each_member's_sign": {"agree": 3, "disagree": 0}, "on_each_pair's_order": {"agree": 3, "disagree": 0}, "mean_difference": 0.537, "mean_absolute_difference_as_percent_of_the_mean_size": 19.0, "mean_absolute_difference_in_changes_between_members_as_percent_of_their_mean_size": 7.0}, "TASK against HSE06": {"on_each_member's_sign": {"agree": 3, "disagree": 0}, "on_each_pair's_order": {"agree": 2, "disagree": 0, "too_close_to_tell": 1}, "mean_difference": -0.507, "mean_absolute_difference_as_percent_of_the_mean_size": 18.0, "mean_absolute_difference_in_changes_between_members_as_percent_of_their_mean_size": 27.0}, "r²SCAN against HSE06": {"on_each_member's_sign": {"agree": 3, "disagree": 0}, "on_each_pair's_order": {"agree": 3, "disagree": 0}, "mean_difference": -0.767, "mean_absolute_difference_as_percent_of_the_mean_size": 27.2, "mean_absolute_difference_in_changes_between_members_as_percent_of_their_mean_size": 5.0}}}, {"quantity": "the level 0/−1 with the passivant, in eV over the valence edge of amorphous Si₃N₄", "methods_and_checks": ["Plane-wave PAW DFT, with waves that fade out about a cutoff of 510 eV and end at 561, the one k-point (¼, ¼, ¼) and 0.01 eV of Gaussian smearing. The meta-GGA r²SCAN and the screened hybrid HSE06 each relaxed all the atoms, at a fixed lattice. The learned potential PET-MAD proposed the forms. Each defect is in its lowest held charge, and a group such as OH is whole unless a note says otherwise. A layer's band edges are calculated apart, in the same functional on a k-mesh, and lined up by the potential at its inner atoms. They are the bulk material's, and lack a thin layer's confinement, though a monolayer's are those of the lone sheet. A crystal's have r²SCAN's shift from spin–orbit coupling, which nothing else has, and a glass's lie in the tails of its bands. Against 10 measured activation energies of H₂'s reaction with dangling bonds and of the H's loss, with zero-point terms, HSE06 was 0.35 eV off on average (16% of their size). That missed our marks, but beat predicting no change between like cases. The others' mean misses were: HISS 0.36 eV (17%), r²SCAN 0.39 eV (18%). At the Si and Ge of a channel, its barriers counted from H₂ in the gas were on average 0.33 eV too low (21%), and its energies to free an H atom 0.48 eV too high (18%). Some of the measured barriers count from H₂ dissolved in the oxide, which could move that first error by 0.1 eV (6%) either way. Those are all in Si, SiGe, SiC or SiO₂, and no other material's, passivant's or step's energy was checked. r²SCAN's anharmonic X–H stretches were on average 2.6% from 12 measured ones, some of them on free surfaces. That failed our check, as it did no better between like cases than predicting no change. Against 10 measured levels of dangling bonds at Si and SiC under SiO₂, HSE06 was 0.58 eV off on average (28% of the gap). That failed our check, as it did no better between like cases than predicting no change. On Si its +1/0 levels were on average 0.31 eV too low (28%), and its 0/−1 levels 0.13 eV too high (12%). On SiC those of a C adatom over a second-layer C, which may not be the measured centre, were 2.01 eV too high (62%). Against 46 measured levels of main-group defects in bulk crystals, placed in the middle of such stacks' channels, HSE06 gave a value for 43, and was 0.13 eV off on average (7% of the gap). That missed our marks, but beat predicting no change between like cases. Against 24 measured levels of transition metals placed likewise, HSE06 was 0.18 eV off on average (13% of the gap). That passed our check. Against 9 measured levels in insulators, which are less surely assigned, HSE06 gave a value for 7, and was 0.54 eV off on average (8% of the insulator's calculated gap), mostly too low. That missed our marks, but beat predicting no change between like cases. Against 36 measured valence offsets at insulators, HSE06 was 0.73 eV off on average (36% of their size), mostly too low. That missed our marks, but beat predicting no change between like cases. HSE06's isotropic hyperfine couplings were a median of 22% from 9 measured ones. That missed our marks, but beat predicting no change between like cases. For SiO₂ on Si₃N₄, the HSE06 barrier for holes from amorphous Si₃N₄ into amorphous SiO₂, as a mean over its interfaces, is 0.28 eV (11%) under one laboratory's measurement. At the nitride's K centre (a dangling bond on Si with three N behind it), HSE06 had the neutral's spin on that Si, as measured, at 6 of 6 sites, and the measured negative U at 2 of 6 sites (with no value at 1). The mean of its two levels was 1.22 eV too low (27% of the gap). This is no independent check. "], "members": [{"member": "at a depth of -1.1 Å (N34, which was bonded to three Si)", "note": "Bare: In HSE06's charge +1, 0 and −1 a neighbouring O has moved into the vacant site and left its own, which makes another defect. Bare: In HSE06's charge +1, 0 and −1 the defect's rebonding has left Si188 short of a bond, about 6 Å away and 2.1 Å into the amorphous Si₃N₄ from interface 1, Si₃N₄ under SiO₂. In charge 0 an unpaired electron is centred there. A carrier on such an atom counts as staying at the defect, but the place given and the model of the images don't follow it there. ", "HSE06": 2.71, "HISS": 3.42, "TASK": 2.46, "r²SCAN": 2.14}, {"member": "at a depth of 1.8 Å (N67, which was bonded to three Si)", "note": "In HSE06 these two charges are never the lowest together. Bare: In HSE06's charge +1 and 0 a neighbouring O has moved into the vacant site and left its own, which makes another defect. So a level between such a charge and another joins two different defects.", "HSE06": 2.36, "HISS": 3.01, "TASK": 1.99, "r²SCAN": 1.8}], "agreement": {"margin": 0.05, "HISS against HSE06": {"on_each_member's_sign": {"agree": 2, "disagree": 0}, "on_each_pair's_order": {"agree": 1, "disagree": 0}, "mean_difference": 0.68, "mean_absolute_difference_as_percent_of_the_mean_size": 26.8, "mean_absolute_difference_in_changes_between_members_as_percent_of_their_mean_size": 17.1}, "TASK against HSE06": {"on_each_member's_sign": {"agree": 2, "disagree": 0}, "on_each_pair's_order": {"agree": 1, "disagree": 0}, "mean_difference": -0.31, "mean_absolute_difference_as_percent_of_the_mean_size": 12.2, "mean_absolute_difference_in_changes_between_members_as_percent_of_their_mean_size": 34.3}, "r²SCAN against HSE06": {"on_each_member's_sign": {"agree": 2, "disagree": 0}, "on_each_pair's_order": {"agree": 1, "disagree": 0}, "mean_difference": -0.565, "mean_absolute_difference_as_percent_of_the_mean_size": 22.3, "mean_absolute_difference_in_changes_between_members_as_percent_of_their_mean_size": 2.9}}}]}